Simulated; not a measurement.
{"formula": "Rb4La3CeSe8", "space_group": "R-3m", "property": "magnetic ground state among collinear orders", "method": {"name": "r²SCAN+rVV10", "program": "dft", "known_error": "On compounds of Ce, Yb and the actinides in our tests, it told rightly whether a magnet has a net moment or is an antiferromagnet in 29 of 41, and gave moments to 30 of 43 that have no magnetic order. Its competing phases and elements may have used any of our builds. Put on one zero, their energies agreed within 0.13 meV per atom in nine of ten, but about one magnetic run in fifty ended in another state."}, "notes": ["The moments are spins alone, and a site's is that within a sphere whose radius is about 0.4 of its atom's shortest bond.", "r²SCAN leaves the 4f electron of trivalent Ce at the Fermi level, which can make an insulator a metal. A partly filled 4f shell has several states in r²SCAN, and a calculation can end in one that is up to 0.1 eV per atom above the lowest.", "The moment on Ce is the spin alone, without the orbital moment, which opposes the spin and is usually larger."], "caution": "Some of these results are doubtful; see the notes after them.", "values": {"magnetic_order": "ferromagnetic", "kind_of_order_is_decided_in_this_method": false, "net_moment_μB_per_formula_unit": 1.0, "magnetisation_T": 0.022, "site_moments_μB": {"Ce": 1.02}, "list_of_orders": [{"order": "spins opposed in 2/3 of the Ce–Ce pairs at 8.86 Å and 1/3 at 9.39 Å", "energy_meV_per_magnetic_atom": -0.1}, {"order": "spins opposed in 2/3 of the Ce–Ce pairs at 8.86 Å and 2/3 at 9.39 Å", "energy_meV_per_magnetic_atom": -0.1}, {"order": "spins opposed in none of the Ce–Ce pairs at 8.86 Å and all at 9.39 Å", "energy_meV_per_magnetic_atom": 0.0}, {"order": "parallel spins", "energy_meV_per_magnetic_atom": 0}]}, "structure": {"cell": {"a": 8.858, "c": 23.635}, "sites": [["Rb", "3a", 0, 0, 0], ["Rb", "9e", 0.5, 0, 0], ["La", "9d", 0.5, 0, 0.5], ["Ce", "3b", 0, 0, 0.5], ["Se", "6c", 0, 0, 0.2351], ["Se", "18h", 0.1655, 0.8345, 0.5681]], "relaxed_in": "r²SCAN+rVV10", "starting_structure": "a calculated one from the Alexandria database"}, "ground_state": {"method": "r²SCAN+rVV10", "program": "dft", "energy_above_hull_meV_per_atom": 0}, "notes_on_the_results": {"notes": ["By their coarse meshes of k-points, the list's energies can be several meV off.", "The magnetic order is undecided, since the lowest states are too close to rank with confidence. One of them has opposed spins and no net moment, and the values are for another. The spins lie 8.9 Å or more apart and hardly couple, so they would be paramagnetic at all but the lowest temperatures.", "No state is clearly lower than this one, of those found from five collinear starts. The list's distances and energies, per Ce, are from rougher runs with fewer k-points, on the structure relaxed from parallel spins. With the full k-points, and relaxed only where that promised a gain, the best other state lies 0.1 meV per Ce lower. That is so slight that parallel spins are shown by convention. The list leaves out the state without moments, which lies at +699.", "Beside the open 4f shell of trivalent Ce, the gap in r²SCAN+rVV10 usually opens at the 4f levels, and one of this size was typically a third of HSE06's in our tests."]}}